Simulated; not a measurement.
{"formula": "Y4W2Ge3C3", "space_group": "C2/c", "property": "electric field gradients and quadrupole couplings", "method": {"name": "r²SCAN", "program": "dft", "known_error": "In our tests on 74 crystals, 83 quadrupole couplings of various elements lay typically 10% from the measured ones, and within 25% four times in five, though small ones can be far off."}, "notes": ["The gradients are for atoms at rest. Vzz is the tensor's principal value of largest size. A coupling is the size of eQVzz/h, for the isotope's tabulated quadrupole moment Q (Stone, IAEA, INDC(NDS)-0833, 2021). A site's number counts its element's sites in the structure's order.", "Spin–orbit coupling is left out, which can move the gradients at and beside W. In our tests it moved some heavy elements' by next to nothing, and Bi's in Bi₂Se₃ by over half.", "We haven't compared a gradient at W with measurement, so the known error doesn't cover it."], "caution": "Some of these results are doubtful; see the notes after them.", "structure": {"cell": {"a": 10.192, "b": 5.958, "c": 13.965, "beta": 104.43}, "sites": [["Y", "8f", 0.1181, 0.0727, 0.1037], ["Y", "8f", 0.2088, 0.0907, 0.3959], ["W", "8f", 0.0661, 0.4097, 0.9262], ["Ge", "4e", 0, 0.831, 0.25], ["Ge", "8f", 0.1267, 0.4611, 0.2472], ["C", "4c", 0.25, 0.25, 0], ["C", "8f", 0.0741, 0.2773, 0.5]], "relaxed_in": "r²SCAN", "starting_structure": "a calculated one from the Open Quantum Materials Database"}, "values": {"sites": {"Y1": {"Vzz_1e21_V_per_m2": 3.42, "asymmetry": 0.95}, "Y2": {"Vzz_1e21_V_per_m2": -2.72, "asymmetry": 0.86}, "W": {"Vzz_1e21_V_per_m2": 13.9, "asymmetry": 0.54}, "Ge1": {"Vzz_1e21_V_per_m2": -12.1, "asymmetry": 0.29, "Vzz_axis": "at 90° to its shortest bond (to Ge)", "isotope": "73Ge", "quadrupole_coupling_size_MHz": 57.6, "highest_NQR_line_MHz": 9.53}, "Ge2": {"Vzz_1e21_V_per_m2": -13.0, "asymmetry": 0.03, "Vzz_axis": "at 89° to its shortest bond (to Ge)", "isotope": "73Ge", "quadrupole_coupling_size_MHz": 61.8, "highest_NQR_line_MHz": 10.3}, "C1": {"Vzz_1e21_V_per_m2": -1.01, "asymmetry": 0.36}, "C2": {"Vzz_1e21_V_per_m2": -0.69, "asymmetry": 0.21}}}, "ground_state": {"method": "r²SCAN", "program": "dft", "energy_above_hull_meV_per_atom": 94, "magnetic_order": "none"}, "notes_on_the_results": {"notes": ["By Löwdin's projections, Ge1's p orbital along the axis of Vzz holds 1.16 electrons, and the two across it 0.91 each on average; Ge2's p orbital along the axis of Vzz holds 1.18 electrons, and the two across it 0.89 each on average. These counts move charge from anions to cations, so they compare only between sites with like neighbours, and to about 0.03 electron. In our tests such counts followed large changes of a gradient, but not always those of about 10%.", "At Y1, Y2, W, C1 and C2, a coarser mesh of k-points may change the gradient by up to a quarter, or by 0.04 × 10²¹ V/m² where it is small.", "Where the asymmetry is near 1, Vzz's sign and axis say little."]}, "run_times": {"this_property": ["r²SCAN single point with electric field gradients, 2 runs (24 atoms): 38 s (243 k-points) and 60 s (484 k-points) on 16 vCPUs (Intel Xeon).", "r²SCAN single point (24 atoms, 243 k-points): 54 s on 16 vCPUs (Intel Xeon).", "Together these used 41 vCPU-minutes."]}}